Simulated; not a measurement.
{"formula": "PrPdSn", "space_group": "Pnma", "property": "electric field gradients and quadrupole couplings", "method": {"name": "r²SCAN", "program": "our DFT code", "known_error": "In our tests on 74 crystals, 83 quadrupole couplings of various elements lay typically 10% from the measured ones, and within 25% four times in five, though small ones can be far off."}, "notes": ["The gradients are for atoms at rest. Vzz is the tensor's principal value of largest size. A coupling is the size of eQVzz/h, for the isotope's tabulated quadrupole moment Q (Stone, IAEA, INDC(NDS)-0833, 2021).", "Spin–orbit coupling is left out, which can move the gradients at and beside Sn. In our tests it moved some heavy elements' by next to nothing, and Bi's in Bi₂Se₃ by over half.", "The gradient at Pd is what is left of large parts that cancel. In our repeats of gradients over 0.3 × 10²¹ V/m² that passed our other checks, our DFT code's and VASP's sizes differed by over a quarter at 3 of 36 sites of Pd and 12 of 55 of Pt.", "In our tests on five metals of lanthanides with 4f in the core, each relaxed in both codes, our DFT code's and VASP's gradients at atoms other than the lanthanide and Pt differed by up to a quarter, and small ones and their asymmetries by more.", "Any hyperfine field from the 4f moments of Pr is left out.", "The remaining notes are on the crystal's structure and ground state.", "Pr is calculated as trivalent, with its 4f electrons held in the core, so their moment and levels are left out. Its PAW file is pslibrary's, regenerated with an added f projector that was set by agreement with VASP.", "The ground state's values with spin–orbit coupling are our DFT code's without it, plus the changes that VASP finds in r²SCAN, since our DFT code can't add it with our PAW files that hold 4f electrons in the core."], "caution": "Some of these results are doubtful; see the notes after them.", "values": {"sites": {"Pr": {"Vzz_1e21_V_per_m2": null}, "Pd": {"Vzz_1e21_V_per_m2": 4.2, "asymmetry": 0.55, "Vzz_axis": "at 83° to its shortest bond (to Sn)", "isotope": "105Pd", "quadrupole_coupling_size_MHz": 67.0, "highest_NQR_line_MHz": 19.1}, "Sn": {"Vzz_1e21_V_per_m2": 9.28, "asymmetry": 0.09}}}, "structure": {"cell": {"a": 7.588, "b": 4.726, "c": 7.999}, "sites": [["Pr", "4c", -0.0124, 0.25, 0.2019], ["Pd", "4c", 0.1971, 0.25, 0.5836], ["Sn", "4c", 0.3115, 0.25, 0.9119]], "relaxed_in": "r²SCAN", "starting_structure": "a measured one from the Crystallography Open Database"}, "ground_state": {"method": "r²SCAN", "program": "our DFT code", "energy_above_hull_meV_per_atom": 0, "magnetic_order_without_4f_moments": "none"}, "notes_on_the_results": {"notes": ["In 10²¹ V/m², Vzz comes out as +3.18 (asymmetry 0.47) at Pr. That isn't given as a value, since the 4f electrons are frozen as a round shell, which leaves out their own gradient.", "By Löwdin's projections, Pd's d orbitals hold 9.31 electrons, and dxy + dx²−y² − (dxz + dyz)/2 − dz² is −0.02, with z along the axis of Vzz. These counts move charge from anions to cations, so they compare only between sites with like neighbours, and to about 0.03 electron. A positive imbalance makes Vzz more positive, but uneven p orbitals, which aren't counted, often outweigh it.", "At Sn, a coarser mesh of k-points may change the gradient by up to a quarter, or by 0.04 × 10²¹ V/m² where it is small."]}, "run_times": {"this_property": ["Our DFT code, r²SCAN single point with electric field gradients, 2 runs (12 atoms): 14 s (320 k-points) and 19 s (648 k-points) on 16 vCPUs (AMD EPYC).", "Our DFT code, r²SCAN single point (12 atoms, 320 k-points): 22 s on 16 vCPUs (AMD EPYC).", "Together these used 15 vCPU-minutes."]}}